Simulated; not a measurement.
{"material": "amorphous SiO₂/largely crystalline HfO₂ with an oxide layer of 50% Ga and 50% V", "family": "dipole layers between amorphous silica and largely crystalline hafnia", "design": {"dopant": "V", "codopant": "Ga", "share": 50}, "added_cations_1e14_per_cm2": {"Ga": 3.63, "V": 3.63}, "method": "Learned potentials made this structure. NEP89 quenched the two films, and PET-MAD relaxed them, and then, with every mass set to 25 u, melted the middle of the stack at 5000 K, held it at 3200 K for 4.5 ps, cooled it to 1400 K in 9 ps and then to 100 K, and relaxed it. r²SCAN at 500 eV (PAW, Γ point, dipole correction) then relaxed it for up to 12 steps, towards 0.12 eV/Å. Atoms tagged 0 stayed where the potentials put them, and those tagged 2 moved as one body. The undoped stacks' and crystalline oxides' values were calculated beforehand in the DFT code, with the same PAW files. A threshold shift is the vacuum step of a blank, which is the same stack with a layer of HfO₂, less this stack's.", "check_against_measurements": "This method missed its check: for six elements, differences between mean shifts were 0.32 V off, where 0.25 was allowed and predicting no change gives 0.44. That supports a large change's direction, and not its size. The other quantities are unchecked. No measured shift was compared for Ga. No measured shift was compared for V.", "limits": "There is no silicon channel, gate metal or fixed charge, and the layer was put at the interface by hand. The potentials have no explicit long-range electrostatics. PET-MAD's energies favour large dipoles more than r²SCAN's do, so it probably exaggerates differences between layers. The slab's free faces can set its gap. The melt's height is fixed by an assumed volume for each oxide, which the added thickness mostly repeats.", "note": "This is one small glass. Its step scatters from glass to glass by 0.6 to 1.2 V, depending on the layer, so only the mean of many is a prediction. A state's shares are as the DFT code divides it among the atoms, and another division would give other shares.", "zero_of_the_shifts": "The blank only adds HfO₂ to HfO₂, which should shift nothing, yet its vacuum step lies 0.26 ± 0.05 V from that of the stack with no layer, for an unknown cause. So the zero of these shifts is unsure by about that much, and those from the blank were mostly more negative than the measured ones. This layer's mean shift is negative from the blank and positive from the stack with no layer, so the calculation doesn't show which way it moves a threshold.", "threshold_shift_of_all_cells_V": {"mean": -0.063, "standard_error": 0.073, "cells": 124, "mean_from_the_stack_with_no_layer": 0.216}, "r2SCAN": {"vacuum_step_hafnia_less_silica_eV": -2.168, "slab_gap_eV": 2.533, "highest_filled_state_shares": {"O": 0.94, "Si": 0.0, "Hf": 0.05, "Ga": 0.01, "V": 0.0}, "lowest_empty_state_shares": {"O": 0.2, "Si": 0.0, "Hf": 0.03, "Ga": 0.0, "V": 0.76}, "threshold_shift_V": 0.746, "largest_force_left_eV_per_angstrom": 0.082, "dopants": {"Ga": {"effective_coordination_number": 4.4, "oxygen_bond_angstrom": 1.889, "share_of_its_oxygens_on_Si": 0.17, "share_of_its_oxygens_on_Hf": 0.56}, "V": {"effective_coordination_number": 3.87, "oxygen_bond_angstrom": 1.725, "share_of_its_oxygens_on_Si": 0.12, "share_of_its_oxygens_on_Hf": 0.53}}, "Si_O_Si_bridges": 44, "oxygens_on_one_Si": 8, "O_O_bonds": 0}, "structure_from_the_learned_potentials": {"cell_angstrom": [10.5, 10.5, 29.0], "elements": "O O Si O O O O O O Si Si O Si Si Si O O O Si O O O Si O O O Si Si O O Si O O O Si O Si O O Si O O O O O Si O Si O Si Si O O Si Si Si O O O O O Si O O O O Si Si O O O O Hf Hf O Hf O O Hf O Hf O O Hf Hf O Hf O Hf O O O O O O Hf O O O O O Hf O Hf O O Hf Hf O O Hf O O O O O O O O O Hf O O O O Hf O O Hf Hf Hf O O Hf O Hf Hf O O O O O Hf O Ga O O V O O O O V Ga O V O O Ga O O V O O O O Ga O", "tags": "100001000111110101000100000111101001000111011101100111001001000100101010111212121111222121222211111122111121212122212122121122121111222222221122111111111111111111111111", "positions_angstrom": [[5.263, 4.6, 9.968], [2.27, 1.735, 8.228], [4.449, 5.534, 6.031], [8.019, 7.15, 5.038], [8.524, 3.012, 6.262], [10.008, 5.161, 10.25], [5.318, 6.712, 5.29], [0.569, 9.319, 8.478], [6.514, 10.289, 7.528], [2.98, 0.794, 9.361], [2.876, 6.913, 11.666], [5.73, 8.63, 9.442], [1.358, 2.617, 10.983], [2.129, 1.074, 13.182], [6.81, 8.898, 8.346], [6.016, 1.829, 11.903], [5.598, 1.404, 5.665], [8.326, 9.048, 8.972], [6.651, 0.181, 5.93], [6.735, 7.722, 7.236], [9.37, 0.597, 7.682], [3.632, 0.69, 12.657], [8.494, 4.187, 7.375], [1.124, 5.967, 8.154], [9.398, 8.479, 6.729], [2.342, 7.92, 7.007], [1.857, 1.486, 6.64], [9.369, 3.662, 10.05], [4.409, 0.991, 10.098], [2.555, 7.484, 13.118], [7.053, 3.081, 12.068], [7.057, 4.287, 8.076], [5.984, 6.92, 11.373], [2.818, 5.676, 5.937], [5.484, 4.293, 8.42], [0.803, 6.055, 14.563], [4.62, 2.615, 6.163], [8.17, 0.663, 5.493], [8.886, 5.684, 6.959], [5.282, 8.336, 10.941], [3.695, 8.077, 10.897], [3.062, 7.934, 16.753], [1.88, 10.378, 6.408], [3.812, 5.587, 11.875], [10.264, 2.545, 10.785], [1.048, 5.403, 9.73], [4.791, 5.529, 7.626], [8.104, 4.826, 16.695], [6.61, 8.486, 20.126], [1.972, 9.331, 7.642], [1.638, 6.504, 6.687], [7.903, 3.396, 10.687], [1.779, 2.563, 12.571], [5.344, 5.401, 11.388], [9.27, 1.555, 6.358], [6.573, 7.714, 5.616], [1.645, 6.548, 10.692], [0.367, 1.914, 6.081], [4.869, 4.063, 5.431], [6.209, 4.45, 12.34], [4.868, 2.918, 7.765], [9.285, 6.987, 6.077], [3.149, 9.836, 8.634], [7.967, 2.755, 13.35], [9.59, 3.572, 8.403], [6.321, 9.27, 5.144], [4.906, 0.694, 11.634], [9.541, 9.507, 7.985], [1.918, 1.148, 10.534], [3.066, 2.214, 5.843], [1.814, 3.963, 10.123], [0.346, 6.641, 5.685], [4.981, 4.336, 19.801], [8.654, 4.184, 19.947], [10.212, 3.149, 20.142], [3.156, 0.743, 22.425], [6.699, 0.496, 20.332], [8.405, 9.835, 21.946], [4.931, 9.652, 19.84], [6.654, 7.43, 23.959], [10.181, 6.993, 18.659], [1.487, 8.982, 15.192], [10.134, 7.31, 16.565], [4.769, 4.642, 16.361], [10.155, 5.99, 22.436], [3.151, 4.616, 23.91], [8.408, 3.326, 23.532], [4.228, 9.839, 15.545], [4.906, 8.578, 23.53], [3.24, 8.506, 20.046], [1.406, 7.107, 22.144], [4.904, 1.861, 22.139], [4.906, 7.109, 22.141], [3.153, 9.867, 23.893], [8.649, 5.466, 15.298], [8.427, 9.602, 19.845], [2.79, 5.222, 16.001], [7.858, 0.306, 18.037], [5.139, 3.104, 18.113], [5.048, 8.207, 18.182], [10.154, 7.429, 23.959], [3.155, 5.99, 22.436], [0.553, 3.55, 15.848], [1.431, 4.215, 19.893], [3.305, 3.196, 19.979], [2.274, 0.99, 14.857], [6.654, 5.993, 22.433], [1.326, 9.708, 19.868], [10.159, 2.176, 23.953], [4.625, 5.688, 18.327], [8.405, 8.58, 23.531], [10.07, 8.411, 20.17], [8.41, 4.585, 21.953], [1.409, 1.86, 22.134], [1.401, 9.832, 21.946], [6.937, 3.147, 19.761], [6.658, 9.872, 23.902], [3.024, 0.527, 20.189], [4.911, 9.833, 21.947], [10.16, 4.619, 23.91], [3.058, 7.091, 18.647], [3.155, 2.173, 23.959], [6.669, 5.702, 20.202], [3.232, 2.966, 16.596], [4.901, 4.583, 21.953], [4.905, 3.326, 23.534], [8.362, 7.932, 18.427], [6.656, 4.619, 23.904], [2.604, 6.984, 15.017], [6.61, 7.002, 18.665], [3.372, 1.874, 18.389], [3.089, 5.727, 20.321], [8.404, 7.109, 22.142], [10.157, 0.741, 22.426], [6.655, 2.179, 23.955], [1.406, 8.576, 23.53], [6.655, 0.744, 22.427], [3.158, 7.427, 23.962], [10.155, 9.87, 23.901], [8.407, 1.86, 22.139], [10.162, 0.363, 20.194], [10.186, 5.719, 20.294], [1.408, 3.325, 23.532], [1.406, 4.581, 21.951], [5.014, 8.258, 16.218], [6.844, 0.915, 15.524], [1.422, 5.485, 18.229], [7.751, 10.252, 16.284], [9.562, 8.027, 13.919], [8.924, 5.178, 18.1], [2.308, 0.187, 17.553], [1.473, 2.875, 18.303], [2.607, 10.148, 15.915], [7.178, 2.688, 14.965], [7.981, 3.238, 16.549], [9.853, 6.736, 15.029], [5.584, 9.701, 11.775], [6.846, 8.789, 16.172], [10.481, 9.595, 14.208], [6.687, 5.585, 17.019], [9.27, 10.227, 15.517], [1.716, 3.934, 16.827], [5.009, 0.573, 18.384], [4.715, 6.651, 15.308], [1.297, 8.161, 18.525], [0.844, 0.092, 12.981], [6.548, 1.62, 18.755], [5.628, 3.612, 15.043]]}, "structure_after_r2SCAN": {"cell_angstrom": [10.5, 10.5, 29.0], "elements": "O O Si O O O O O O Si Si O Si Si Si O O O Si O O O Si O O O Si Si O O Si O O O Si O Si O O Si O O O O O Si O Si O Si Si O O Si Si Si O O O O O Si O O O O Si Si O O O O Hf Hf O Hf O O Hf O Hf O O Hf Hf O Hf O Hf O O O O O O Hf O O O O O Hf O Hf O O Hf Hf O O Hf O O O O O O O O O Hf O O O O Hf O O Hf Hf Hf O O Hf O Hf Hf O O O O O Hf O Ga O O V O O O O V Ga O V O O Ga O O V O O O O Ga O", "tags": "100001000111110101000100000111101001000111011101100111001001000100101010111212121111222121222211111122111121212122212122121122121111222222221122111111111111111111111111", "positions_angstrom": [[5.239, 4.597, 9.965], [2.27, 1.735, 8.228], [4.449, 5.534, 6.031], [8.019, 7.15, 5.038], [8.524, 3.012, 6.262], [9.996, 5.191, 10.239], [5.318, 6.712, 5.29], [0.569, 9.319, 8.478], [6.514, 10.289, 7.528], [2.994, 0.802, 9.36], [2.877, 6.953, 11.63], [5.754, 8.662, 9.462], [1.396, 2.69, 10.962], [2.213, 1.28, 13.199], [6.81, 8.898, 8.346], [6.112, 1.796, 11.891], [5.598, 1.404, 5.665], [8.327, 9.046, 8.969], [6.651, 0.181, 5.93], [6.735, 7.722, 7.236], [9.37, 0.597, 7.682], [3.698, 0.84, 12.692], [8.494, 4.187, 7.375], [1.124, 5.967, 8.154], [9.398, 8.479, 6.729], [2.342, 7.92, 7.007], [1.857, 1.486, 6.64], [9.381, 3.686, 10.046], [4.428, 0.987, 10.104], [2.697, 7.658, 13.058], [7.072, 3.108, 12.056], [7.057, 4.287, 8.076], [5.957, 6.919, 11.384], [2.818, 5.676, 5.937], [5.484, 4.293, 8.42], [0.922, 6.37, 14.474], [4.62, 2.615, 6.163], [8.17, 0.663, 5.493], [8.886, 5.684, 6.959], [5.265, 8.335, 10.932], [3.693, 8.04, 10.763], [3.232, 8.388, 16.706], [1.88, 10.378, 6.408], [3.777, 5.607, 11.869], [10.296, 2.6, 10.806], [1.035, 5.446, 9.728], [4.791, 5.529, 7.626], [8.244, 5.167, 16.702], [6.834, 8.937, 20.077], [1.972, 9.331, 7.642], [1.638, 6.504, 6.687], [7.916, 3.425, 10.682], [1.87, 2.739, 12.535], [5.308, 5.403, 11.379], [9.27, 1.555, 6.358], [6.573, 7.714, 5.616], [1.59, 6.579, 10.739], [0.367, 1.914, 6.081], [4.869, 4.063, 5.431], [6.162, 4.433, 12.323], [4.868, 2.918, 7.765], [9.285, 6.987, 6.077], [3.149, 9.836, 8.634], [8.013, 2.893, 13.345], [9.59, 3.572, 8.403], [6.321, 9.27, 5.144], [4.938, 0.718, 11.637], [9.541, 9.507, 7.985], [1.961, 1.215, 10.546], [3.066, 2.214, 5.843], [1.823, 4.019, 10.078], [0.346, 6.641, 5.685], [5.229, 4.735, 19.775], [8.86, 4.619, 19.941], [10.414, 3.59, 20.159], [3.361, 1.21, 22.401], [6.89, 0.952, 20.311], [8.61, 10.302, 21.922], [5.13, 10.061, 19.829], [6.859, 7.897, 23.936], [10.382, 7.404, 18.628], [1.608, 9.275, 15.175], [10.328, 7.592, 16.525], [4.908, 5.093, 16.321], [10.36, 6.458, 22.412], [3.356, 5.084, 23.886], [8.614, 3.793, 23.509], [4.378, 10.255, 15.557], [5.112, 9.045, 23.507], [3.418, 8.952, 20.038], [1.612, 7.574, 22.12], [5.109, 2.329, 22.116], [5.111, 7.576, 22.118], [3.358, 10.334, 23.869], [8.771, 5.76, 15.279], [8.65, 10.06, 19.827], [2.897, 5.623, 15.989], [8.046, 0.726, 18.034], [5.375, 3.422, 18.141], [5.19, 8.539, 18.212], [10.359, 7.896, 23.935], [3.36, 6.457, 22.413], [0.697, 3.943, 15.896], [1.643, 4.626, 19.888], [3.526, 3.645, 19.952], [2.353, 1.257, 14.877], [6.86, 6.46, 22.41], [1.527, 10.132, 19.833], [10.364, 2.644, 23.929], [4.732, 6.002, 18.281], [8.61, 9.048, 23.507], [10.287, 8.858, 20.132], [8.615, 5.052, 21.93], [1.614, 2.328, 22.11], [1.606, 10.3, 21.922], [7.143, 3.59, 19.78], [6.863, 10.34, 23.879], [3.227, 0.979, 20.179], [5.116, 10.301, 21.923], [10.365, 5.086, 23.887], [3.26, 7.506, 18.658], [3.36, 2.64, 23.936], [6.864, 6.167, 20.154], [3.424, 3.382, 16.619], [5.106, 5.05, 21.93], [5.11, 3.793, 23.511], [8.595, 8.384, 18.394], [6.861, 5.087, 23.881], [2.692, 7.354, 14.98], [6.852, 7.461, 18.612], [3.566, 2.268, 18.393], [3.254, 6.199, 20.309], [8.609, 7.577, 22.118], [10.362, 1.209, 22.403], [6.86, 2.646, 23.932], [1.611, 9.044, 23.507], [6.86, 1.211, 22.404], [3.363, 7.894, 23.938], [10.36, 10.338, 23.878], [8.612, 2.328, 22.116], [10.368, 0.81, 20.175], [10.372, 6.164, 20.271], [1.613, 3.792, 23.508], [1.611, 5.048, 21.927], [5.144, 8.644, 16.201], [6.97, 1.243, 15.571], [1.595, 5.855, 18.212], [7.886, 10.598, 16.331], [9.616, 8.33, 13.943], [9.097, 5.567, 18.072], [2.459, 0.545, 17.586], [1.657, 3.249, 18.321], [2.743, 10.438, 15.965], [7.304, 3.02, 14.984], [8.113, 3.574, 16.579], [9.98, 7.015, 14.996], [5.51, 9.685, 11.812], [6.973, 9.121, 16.292], [10.566, 9.874, 14.234], [6.845, 5.959, 17.027], [9.396, 10.542, 15.552], [1.884, 4.32, 16.854], [5.191, 0.926, 18.354], [4.838, 7.032, 15.294], [1.506, 8.545, 18.503], [0.922, 0.321, 12.985], [6.715, 2.057, 18.729], [5.796, 3.991, 15.081]]}, "run_times": ["melt and quench of 2 cells with the learned potential PET-MAD, 64 runs (168 atoms): 2,579 to 6,578 s each on 4 vCPUs (AMD EPYC, Intel Xeon).", "r²SCAN relaxation, 128 runs (168 atoms): 126 to 1,663 s each on 16 vCPUs (AMD EPYC, Intel Xeon).", "HSE06 single point, 4 runs (168 atoms): 616 to 1,709 s each on 16 vCPUs (AMD EPYC, Intel Xeon)."]}